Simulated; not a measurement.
{"formula": "RuBiSb", "space_group": "P2_1/c", "property": "effective masses", "method": {"name": "r²SCAN without spin–orbit coupling or phonons, as the bare bands' conductivity masses, averaged over each edge's carriers at 300 K", "program": "The DFT code and BoltzTraP2 26.3.1", "known_error": "Our tests don't cover masses that fail their checks, or that are from a gap under 0.1 eV."}, "notes": ["Carrier masses, by BoltzTraP2 on the DFT code's bands in r²SCAN without spin–orbit coupling, whose gap is 0.06 eV. They are averaged over the carriers in all of a band edge's valleys at 300 K, with one relaxation time. Below, k is in the reciprocal axes of the conventional cell. The figures in these notes are only a guide, and aren't given as values.", "The remaining notes are on the crystal's structure and ground state.", "The ground state's two gaps alone don't show whether spin–orbit coupling has inverted the bands.", "Without spin–orbit coupling, the gap in r²SCAN of a compound of Pb, Bi or Po can be far wider than the real one, as it is in PbTe and Bi₂Te₃."], "caution": "Some of these results are doubtful; see the notes after them.", "values": {"electron_mass_mₑ": null, "hole_mass_mₑ": null}, "structure": {"cell": {"a": 6.55, "b": 6.838, "c": 6.922, "beta": 118.2}, "sites": [["Ru", "4e", 0.2414, 0.0061, 0.4929], ["Bi", "4e", 0.3403, 0.6416, 0.6773], ["Sb", "4e", 0.1553, 0.145, 0.8075]], "relaxed_in": "r²SCAN", "starting_structure": "a calculated one from the Alexandria database"}, "ground_state": {"method": "r²SCAN", "program": "dft", "energy_above_hull_meV_per_atom": 42, "magnetic_order": "none"}, "notes_on_the_results": {"notes": ["Electrons, whose edge lies at a point near k = (0.56, 0.01, −0.28): 0.60 mₑ at 5° from c, 0.69 at 5° from the normal to the bc plane and 2.17 along b, with a harmonic mean of 0.84. Their density-of-states mass, with all bands and valleys, is 1.60 mₑ. At the edge's own wavevector, the next band lies 0.86 eV higher. Among the states within 0.1 eV of the edge, that vertical distance falls to about 0.47 eV.", "Holes, whose edge lies at the zone-boundary point k = (0, 0.5, 0): 0.32 mₑ along b, 0.35 normal to the ab plane and 0.64 along a, with a harmonic mean of 0.40. Their density-of-states mass, with all bands and valleys, is 0.66 mₑ. Two bands meet at the edge, to within 5 meV.", "With a gap under 0.1 eV the masses are unsure, since a slight error in the levels could close it, or change a light mass greatly."]}, "run_times": {"this_property": ["r²SCAN single point with band energies, 7 runs (12 atoms, 180 k-points): from 11 s (bands at 1 k-point) to 28 s (bands at 320 k-points) on 16 vCPUs (AMD EPYC), summing to 2.3 min.", "BoltzTraP2, band interpolation and Boltzmann transport (12 atoms, 6 bands, 744 irreducible k-points): 41 s on 4 vCPUs (AMD EPYC).", "Together these used 40 vCPU-minutes."]}}